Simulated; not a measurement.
{"formula": "Cr2TaS6", "space_group": "C2/m", "property": "altermagnetism and spin splitting", "method": {"name": "r²SCAN+rVV10", "program": "dft", "known_error": "Its classing of a given order agreed with a second analysis for all 137 antiferromagnets in our tests, so it is as sure as the calculated order and structure."}, "notes": ["In the calculated order, spins are opposed in all of the Cr–Cr pairs at 3.18 Å and in none at 3.40 Å. The real crystal's pattern can be another.", "The values leave out spin–orbit coupling.", "The remaining notes are on the crystal's structure and ground state.", "Without a U, r²SCAN+rVV10 can turn an insulating sulfide or selenide with moments into a metal, as r²SCAN did GaV₄S₈ in our tests, though most such metals had no gap in HSE06 either.", "r²SCAN+rVV10 can give a metal moments that are too large, or that the real one lacks, and can choose the wrong order."], "caution": "The crystal's structure or ground state is in some doubt; see the notes after the results.", "values": {"is_altermagnet": false, "largest_spin_moment_within_a_sphere_μB": 2.41}, "structure": {"cell": {"a": 15.194, "b": 3.398, "c": 7.056, "beta": 109.12}, "sites": [["Cr", "4i", 0.3298, 0, 0.6565], ["Ta", "2a", 0, 0, 0], ["S", "4i", 0.1682, 0, 0.1008], ["S", "4i", 0.1689, 0, 0.5736], ["S", "4i", 0.4982, 0, 0.7496]], "relaxed_in": "r²SCAN+rVV10", "starting_structure": "a calculated one from the Alexandria database"}, "ground_state": {"method": "r²SCAN+rVV10", "program": "dft", "energy_above_hull_meV_per_atom": 64, "magnetic_order": "antiferromagnetic"}, "notes_on_the_results": {"notes": ["It isn't an altermagnet, since a translation takes one spin's atoms to the other's, which makes the two spins' bands the same at every k-point. None of the orders that were searched is one.", "The remaining notes are on the crystal's structure and ground state.", "Against the structure on which the magnetic orders were first compared, the lowest one's relaxation strains the crystal by up to 2.6% and shifts atoms by up to 0.10 Å."]}}